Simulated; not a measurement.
{"formula": "Ba8Bi4O3", "space_group": "I4/mmm", "property": "plasma frequency and Fermi velocity", "method": {"name": "r²SCAN+rVV10", "program": "The DFT code and BoltzTraP2 26.3.1", "known_error": "In our tests on 28 metals, its plasma frequencies missed the measured ones by 13% in the median and were mostly too high, most of all in the magnets Fe and FeSn, at 1.7 and 2.6 times the measured."}, "notes": ["BoltzTraP2 interpolated the bands from 273 irreducible k-points. The sums over the Fermi surface are at 300 K, without spin–orbit coupling. The plasma frequency is Drude's, unscreened. All electrons are taken to have one mean free path λ, which isn't calculated. Correlations that make electrons heavier are left out."], "values": {"plasma_frequency_eV": 1.88, "rms_fermi_velocity_1e5_m_per_s": 2.77, "resistivity_times_mean_free_path_1e-16_ohm_m2": 42.4, "lowest_plasma_frequency_eV": 0.73, "highest_plasma_frequency_eV": 2.25, "resistivity_times_mean_free_path_along_best_axis_1e-16_ohm_m2": 30.0, "resistivity_times_mean_free_path_along_worst_axis_1e-16_ohm_m2": 243}, "structure": {"cell": {"a": 5.167, "c": 39.312}, "sites": [["Ba", "4c", 0, 0.5, 0], ["Ba", "4d", 0, 0.5, 0.25], ["Ba", "4e", 0, 0, 0.0824], ["Ba", "4e", 0, 0, 0.3342], ["Bi", "4e", 0, 0, 0.1724], ["Bi", "4e", 0, 0, 0.434], ["O", "2a", 0, 0, 0], ["O", "4e", 0, 0, 0.2723]], "relaxed_in": "r²SCAN+rVV10", "starting_structure": "a calculated one from the Open Quantum Materials Database"}, "ground_state": {"method": "r²SCAN+rVV10", "program": "dft", "energy_above_hull_meV_per_atom": 96, "magnetic_order": "none"}, "notes_on_the_results": {"notes": ["The plasma frequency is 2.25 eV in the ab plane and 0.73 along c, with a root mean square of 1.88. On their own k-mesh, these sums have 0.62 states per eV and atom at the Fermi level.", "The resistivity times λ is 30.0 × 10⁻¹⁶ Ω m² in the ab plane and 243 along c, with a harmonic mean of 42.4."]}, "run_times": {"this_property": ["r²SCAN+rVV10 single point with band energies, 7 runs (15 atoms, 81 k-points): from 12 s (bands at 51 k-points) to 55 s (bands at 320 k-points) on 16 vCPUs, summing to 4.2 min.", "BoltzTraP2, band interpolation and Boltzmann transport, 4 runs (15 atoms, 10 bands): from 2 s (30 irreducible k-points) to 3 s (273 irreducible k-points) on 4 vCPUs (Intel Xeon), summing to 10 s.", "Together these used 67 vCPU-minutes."]}}